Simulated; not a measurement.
{"formula": "Ag2PdF5", "space_group": "C2/c", "property": "band gap and magnetic moments under pressure", "method": {"name": "r²SCAN, from cells of slightly less and more volume with the shape and atoms relaxed, at 0 K", "program": "dft", "known_error": "In our tests of r²SCAN on nine mostly stiff crystals without moments, the gap's dE/d ln V was on average 1.0 eV from the measured one and its dE/dP 7 meV per GPa, though a soft crystal's error per GPa can be many times that, and those tests say nothing of a magnet's slopes."}, "notes": ["The remaining notes are on the crystal's structure and ground state.", "r²SCAN can choose the wrong magnetic order, or give one to a crystal that really has none."], "caution": "The crystal's structure or ground state is in some doubt; see the notes after the results.", "structure": {"cell": {"a": 10.949, "b": 5.51, "c": 8.239, "beta": 112.91}, "sites": [["Ag", "8f", 0.1464, 0.4764, 0.3236], ["Pd", "4a", 0, 0, 0], ["F", "4e", 0, 0.1034, 0.25], ["F", "8f", 0.1353, 0.2506, 0.041], ["F", "8f", 0.1431, 0.2419, 0.5992]], "relaxed_in": "r²SCAN", "starting_structure": "a calculated one from the Alexandria database"}, "values": {"gap_slope_with_pressure_meV_per_GPa": -25.6, "gap_slope_with_log_volume_eV": 1.41, "least_direct_gap_slope_with_log_volume_eV": 1.77, "log_moment_slope_with_log_volume": 1.11, "hydrostatic_bulk_modulus_GPa": 55.1}, "ground_state": {"method": "r²SCAN", "program": "dft", "energy_above_hull_meV_per_atom": 0, "band_gap_eV": 1.11, "magnetic_order": "antiferromagnetic"}, "notes_on_the_results": {"notes": ["With 2% less and more volume (steps of 0.02 in ln V), and the shape and atoms relaxed, in the same magnetic order, the pressure changes by +1.17 and −1.04 GPa, which is a bulk modulus of 55.1 GPa. Each 1% of volume changes a by 0.49%, b by 0.37% and c by 0.03%, and the angles too.", "The r²SCAN gap changes by −29 meV when squeezed and by +28 meV when stretched, so dE/d ln V is 1.41 eV and dE/dP is −25.6 meV per GPa.", "The least direct gap changes by −37 meV when squeezed and by +34 meV when stretched, so its dE/d ln V is 1.77 eV and its dE/dP is −32.1 meV per GPa.", "The integral of the spin density's size, which is 0.10 μB per atom, changes by −2.28% when squeezed and by +2.17% when stretched, so d ln m/d ln V is 1.11.", "The remaining notes are on the crystal's structure and ground state.", "Without a U, the gap in r²SCAN of a compound with moments on an open d shell can be several times too narrow."]}, "run_times": {"this_property": ["r²SCAN relaxation in a fixed cell, 7 runs (16 atoms, 200 k-points, spin-polarised): from 29 s (2 steps) to 74 s (4 steps) on 16 vCPUs (AMD EPYC), summing to 6.3 min.", "r²SCAN single point with band energies, 3 runs (16 atoms, 200 k-points, bands at 92 k-points, spin-polarised): 38 to 47 s each on 16 vCPUs (AMD EPYC), summing to 2.1 min.", "Together these used 2.2 vCPU-hours."]}}